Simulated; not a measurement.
{"formula": "C12H17BrO2", "space_group": "P-1", "property": "electric field gradients and quadrupole couplings", "method": {"name": "r²SCAN+rVV10", "program": "dft", "known_error": "In our tests on 74 crystals, 83 quadrupole couplings of various elements lay typically 10% from the measured ones, and within 25% four times in five, though small ones can be far off."}, "notes": ["The gradients are for atoms at rest. Vzz is the tensor's principal value of largest size. A coupling is the size of eQVzz/h, for the isotope's tabulated quadrupole moment Q (Stone, IAEA, INDC(NDS)-0833, 2021). A site's number counts its element's sites in the structure's order.", "Our tests had no ²H. Where water or a CH₃, NH₃ or NH₄ group turns, a measured coupling is an average, and can be far smaller.", "The remaining notes are on the crystal's structure and ground state.", "In a crystal of molecules, the gap in r²SCAN+rVV10 was typically 35 to 45% narrower than by G₀W₀ in our tests."], "caution": "Some of these results are doubtful; see the notes after them.", "values": {"sites": {"C1": {"Vzz_1e21_V_per_m2": 1.43, "asymmetry": 0.63}, "C2": {"Vzz_1e21_V_per_m2": 0.9, "asymmetry": 0.83}, "C3": {"Vzz_1e21_V_per_m2": 0.94, "asymmetry": 0.71}, "C4": {"Vzz_1e21_V_per_m2": 0.8, "asymmetry": 0.23}, "C5": {"Vzz_1e21_V_per_m2": -0.82, "asymmetry": 0.46}, "C6": {"Vzz_1e21_V_per_m2": -1.34, "asymmetry": 0.46}, "C7": {"Vzz_1e21_V_per_m2": -0.61, "asymmetry": 0.9}, "C8": {"Vzz_1e21_V_per_m2": 5.43, "asymmetry": 0.15}, "C9": {"Vzz_1e21_V_per_m2": -1.2, "asymmetry": 0.66}, "C10": {"Vzz_1e21_V_per_m2": -0.88, "asymmetry": 0.63}, "C11": {"Vzz_1e21_V_per_m2": 5.26, "asymmetry": 0.18}, "C12": {"Vzz_1e21_V_per_m2": 4.58, "asymmetry": 0.16}, "H1": {"Vzz_1e21_V_per_m2": 2.81, "asymmetry": 0.01, "isotope": "2H", "quadrupole_coupling_size_MHz": 0.194, "highest_NQR_line_MHz": 0.146}, "H2": {"Vzz_1e21_V_per_m2": 2.75, "asymmetry": 0.02, "isotope": "2H", "quadrupole_coupling_size_MHz": 0.19, "highest_NQR_line_MHz": 0.144}, "H3": {"Vzz_1e21_V_per_m2": 2.78, "asymmetry": 0.01, "isotope": "2H", "quadrupole_coupling_size_MHz": 0.192, "highest_NQR_line_MHz": 0.145}, "H4": {"Vzz_1e21_V_per_m2": 2.76, "asymmetry": 0.02, "isotope": "2H", "quadrupole_coupling_size_MHz": 0.191, "highest_NQR_line_MHz": 0.144}, "H5": {"Vzz_1e21_V_per_m2": 2.68, "asymmetry": 0.04, "isotope": "2H", "quadrupole_coupling_size_MHz": 0.185, "highest_NQR_line_MHz": 0.14}, "H6": {"Vzz_1e21_V_per_m2": 2.62, "asymmetry": 0.03, "isotope": "2H", "quadrupole_coupling_size_MHz": 0.181, "highest_NQR_line_MHz": 0.137}, "H7": {"Vzz_1e21_V_per_m2": 2.56, "asymmetry": 0.03, "isotope": "2H", "quadrupole_coupling_size_MHz": 0.177, "highest_NQR_line_MHz": 0.134}, "H8": {"Vzz_1e21_V_per_m2": 2.71, "asymmetry": 0.03, "isotope": "2H", "quadrupole_coupling_size_MHz": 0.188, "highest_NQR_line_MHz": 0.142}, "H9": {"Vzz_1e21_V_per_m2": 2.79, "asymmetry": 0.02, "isotope": "2H", "quadrupole_coupling_size_MHz": 0.193, "highest_NQR_line_MHz": 0.146}, "H10": {"Vzz_1e21_V_per_m2": 2.79, "asymmetry": 0.02, "isotope": "2H", "quadrupole_coupling_size_MHz": 0.193, "highest_NQR_line_MHz": 0.146}, "H11": {"Vzz_1e21_V_per_m2": 2.71, "asymmetry": 0.02, "isotope": "2H", "quadrupole_coupling_size_MHz": 0.187, "highest_NQR_line_MHz": 0.142}, "H12": {"Vzz_1e21_V_per_m2": 2.69, "asymmetry": 0.04, "isotope": "2H", "quadrupole_coupling_size_MHz": 0.186, "highest_NQR_line_MHz": 0.141}, "H13": {"Vzz_1e21_V_per_m2": 2.77, "asymmetry": 0.03, "isotope": "2H", "quadrupole_coupling_size_MHz": 0.191, "highest_NQR_line_MHz": 0.145}, "H14": {"Vzz_1e21_V_per_m2": 2.66, "asymmetry": 0.02, "isotope": "2H", "quadrupole_coupling_size_MHz": 0.184, "highest_NQR_line_MHz": 0.139}, "H15": {"Vzz_1e21_V_per_m2": 2.69, "asymmetry": 0.03, "isotope": "2H", "quadrupole_coupling_size_MHz": 0.186, "highest_NQR_line_MHz": 0.141}, "H16": {"Vzz_1e21_V_per_m2": 2.68, "asymmetry": 0.01, "isotope": "2H", "quadrupole_coupling_size_MHz": 0.185, "highest_NQR_line_MHz": 0.139}, "H17": {"Vzz_1e21_V_per_m2": 2.69, "asymmetry": 0.02, "isotope": "2H", "quadrupole_coupling_size_MHz": 0.186, "highest_NQR_line_MHz": 0.14}, "O1": {"Vzz_1e21_V_per_m2": -18.2, "asymmetry": 0.35, "isotope": "17O", "quadrupole_coupling_size_MHz": 11.2, "highest_NQR_line_MHz": 3.29}, "O2": {"Vzz_1e21_V_per_m2": -18.3, "asymmetry": 0.33, "isotope": "17O", "quadrupole_coupling_size_MHz": 11.3, "highest_NQR_line_MHz": 3.33}, "Br": {"Vzz_1e21_V_per_m2": 72.9, "asymmetry": 0.04, "Vzz_axis": "towards a neighbouring C", "isotope": "79Br", "quadrupole_coupling_size_MHz": 544, "highest_NQR_line_MHz": 272}}}, "structure": {"cell": {"a": 5.465, "b": 7.194, "c": 14.385, "alpha": 89.11, "beta": 87.83, "gamma": 78.79}, "sites": [["C", "2i", 0.0168, 0.3066, 0.2592], ["C", "2i", 0.0546, 0.6731, 0.8436], ["C", "2i", 0.0915, 0.1469, 0.1076], ["C", "2i", 0.2212, 0.6286, 0.4552], ["C", "2i", 0.2214, 0.9579, 0.3989], ["C", "2i", 0.2248, 0.0242, 0.1857], ["C", "2i", 0.2732, 0.1722, 0.2556], ["C", "2i", 0.358, 0.096, 0.3496], ["C", "2i", 0.3685, 0.7518, 0.3975], ["C", "2i", 0.4211, 0.6669, 0.299], ["C", "2i", 0.4192, 0.2291, 0.7617], ["C", "2i", 0.4613, 0.8884, 0.1573], ["H", "2i", -0.0288, 0.0708, 0.0708], ["H", "2i", 0.0024, 0.5461, 0.8745], ["H", "2i", 0.0218, 0.4416, 0.2915], ["H", "2i", 0.0354, 0.6387, 0.4274], ["H", "2i", 0.0369, 0.963, 0.3708], ["H", "2i", 0.1163, 0.7605, 0.7003], ["H", "2i", 0.0937, 0.9441, 0.2186], ["H", "2i", 0.1994, 0.9997, 0.4719], ["H", "2i", 0.2001, 0.675, 0.5274], ["H", "2i", 0.256, 0.6576, 0.8505], ["H", "2i", 0.2284, 0.1833, 0.0565], ["H", "2i", 0.2452, 0.6623, 0.2666], ["H", "2i", 0.315, 0.4801, 0.4534], ["H", "2i", 0.4149, 0.2475, 0.2261], ["H", "2i", 0.4014, 0.0421, 0.8788], ["H", "2i", 0.4519, 0.2488, 0.5711], ["H", "2i", 0.5242, 0.5214, 0.3074], ["O", "2i", 0.2022, 0.23, 0.7454], ["O", "2i", 0.4659, 0.8548, 0.6147], ["Br", "2i", 0.3899, 0.7017, 0.0667]], "relaxed_in": "r²SCAN+rVV10", "starting_structure": "a measured one from the Crystallography Open Database"}, "ground_state": {"method": "r²SCAN+rVV10", "program": "dft", "energy_above_hull_meV_per_atom": 139, "magnetic_order": "none"}, "notes_on_the_results": {"notes": ["By Löwdin's projections, Br's p orbital along the axis of Vzz holds 1.23 electrons, and the two across it 1.95 each on average. These counts move charge from anions to cations, so they compare only between sites with like neighbours, and to about 0.03 electron. In our tests such counts followed large changes of a gradient, but not always those of about 10%.", "Where the asymmetry is near 1, Vzz's sign and axis say little.", "The remaining notes are on the crystal's structure and ground state.", "Its volume ends 8% smaller than in the measured structure from which it began. The calculation leaves out thermal and zero-point expansion."]}, "run_times": {"this_property": ["r²SCAN+rVV10 single point with electric field gradients (64 atoms, 80 k-points): 34 s on 16 vCPUs (Intel Xeon).", "r²SCAN+rVV10 single point (64 atoms, 80 k-points): 32 s on 16 vCPUs (AMD EPYC).", "Together these used 18 vCPU-minutes."]}}